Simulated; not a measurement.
{"formula": "NiS2", "space_group": "Pa-3", "property": "the thermal expansion, the Grüneisen parameter, and the volume and bulk modulus when warm", "method": {"name": "quasi-harmonic phonons, starting from the crystal as relaxed in r²SCAN", "program": "dft", "settings": {"functional": "PBEsol", "axes": false}, "run_in": "PBEsol", "in_general": "Phonons at a few wavevectors are calculated with the crystal pulled and pushed, after relaxing it in the chosen functional. Grüneisen's relation gives the expansion, at the volume of 0 K. Further anharmonicity and magnetic disorder are left out. For 50 simple crystals at 300 K, PBEsol and r²SCAN were typically 5–10% off measurement, and one time in ten a quarter off (Adachi, 2009; Corruccini and Gniewek, 1961; others). The DFT code gives the forces and stresses. Our own scripts take the compliance and the phonons by finite differences, and sum over the modes. Learned potentials, on structures that they relaxed, usually guide the choice of wavevectors and swelling."}, "structure": {"cell": {"a": 5.695}, "sites": [["Ni", "4a", 0, 0, 0], ["S", "8c", 0.3953, 0.3953, 0.3953]], "relaxed_in": "r²SCAN", "starting_structure": "a measured one from the Crystallography Open Database"}, "values": {"mean_linear_thermal_expansion_at_300_K_by_PBEsol_in_10⁻⁶/K": null, "mean_linear_thermal_expansion_from_300_to_1000_K_by_PBEsol_in_10⁻⁶/K": null, "mean_Grüneisen_parameter_at_300_K_by_PBEsol": null, "thermal_pressure_coefficient_at_300_K_by_PBEsol_in_MPa/K": null, "Reuss_bulk_modulus_at_300_K_by_PBEsol_in_GPa": null, "heat_capacity_at_constant_pressure_at_300_K_by_PBEsol_in_J/(K·mol_of_atoms)": null, "volume_at_300_K_with_vibrations_by_PBEsol_in_Å³_per_atom": null, "mean_linear_thermal_expansion_at_300_K_in_the_full_quasi-harmonic_approximation_by_PBEsol_in_10⁻⁶/K": null, "share_of_the_positive_part_of_the_expansion_at_300_K_that_modes_with_a_negative_Grüneisen_parameter_cancel_by_PBEsol_in_%": null}, "notes_on_the_results": {"notes": ["Thermal expansion, quasi-harmonic to first order, in the DFT code with PBEsol, after relaxing the crystal again in that method, to 14.00 Å³ per atom (9% less than in r²SCAN). There it has lost its gap, so it is in another electronic state. Its largest moment there is 0.22 μB, where r²SCAN gave 1.31. The expansion isn't settled, since that state's volume is 9% smaller than the ground state's, so its expansion would be another crystal's.", "Structure in PBEsol: {\"group\": \"Pa-3\", \"cell\": {\"a\": 5.518}, \"sites\": [[\"Ni\", \"4a\", 0, 0, 0], [\"S\", \"8c\", 0.3903, 0.3903, 0.3903]]} Neighbours: Ni has 6 S at 2.32 Å [NiS₆ octahedron, angles 86 to 94°]. S has 1 S at 2.10 Å and 3 Ni at 2.32 Å. The shortest Ni–Ni distance is 3.90 Å."]}, "run_times": {"this_calculation": ["PBEsol single point (24 atoms, 3×3×3 k-mesh, spin-polarised): 94 s on 4 vCPUs (Intel Xeon).", "PBEsol single point (24 atoms, 3×3×3 k-mesh, spin-polarised): 93 s on 16 vCPUs (Intel Xeon).", "PBEsol relaxation, 4 runs (24 atoms, spin-polarised): from 49 s (324 k-points, 2 steps) to 4.2 min (5×5×5 k-mesh, 6 steps) on 16 vCPUs, summing to 11 min.", "Together these used 3.4 vCPU-hours."]}}